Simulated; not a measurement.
{"formula": "HfZrP2", "space_group": "P6_3mc", "property": "optical response and colour of a metal", "method": {"name": "r²SCAN", "program": "dft", "known_error": "In our tests on 21 metals, its reflectance near 633 nm missed the measured one by 4 percentage points in the median, but by 19 to 28 in copper, TiN and AuAl₂, and in an earlier test by 38 in VN."}, "notes": ["The spectrum is that of independent particles, without local fields or spin–orbit coupling. The free electrons' damping isn't calculated, but taken as 0.1 eV. The transitions between bands are smeared by 0.1 eV, and their lifetimes, which would smooth peaks and dips, are left out.", "A reflectance is a flat surface's at normal incidence, and the colour is that of its mirror reflection in daylight. They and ε are means over polarisations. The film is free-standing and has that mean ε, and the sunlight is AM1.5G. The sphere is far smaller than the wavelength, and a value for a range is a mean over photon energy.", "The lowest plasmon is taken as the first energy at which ε₁ rises through zero with an ε₂ under 2, or under 5 if that zero is sharp. The strongest peak of energy loss can lie far higher. Over 8 eV ε₁ often grazes zero, so the plasmon can be many eV wide, and another zero could have counted. Its energy hasn't been tested against measurement."], "structure": {"cell": {"a": 3.688, "c": 12.46}, "sites": [["Hf", "2b", "1/3", "2/3", 0], ["Zr", "2b", "1/3", "2/3", 0.2677], ["P", "2a", 0, 0, 0.386], ["P", "2b", "1/3", "2/3", 0.6314]], "relaxed_in": "r²SCAN", "starting_structure": "a calculated one from the Open Quantum Materials Database"}, "values": {"unscreened_plasma_energy_of_free_electrons_eV": 3.29, "least_unscreened_plasma_energy_over_polarisations_eV": 2.51, "polarisation_of_plasmon_and_onset": "across c", "lowest_plasmon_eV": 19.14, "interband_onset_eV": null, "reflectance_percent": {"450 nm": 41, "550 nm": 52, "633 nm": 53, "650 nm": 54}, "permittivity_at_633_nm": {"ε1": -2.2, "ε2": 20}, "interband_ε2": {"0.5 eV": 47, "0.75 eV": 39, "1 eV": 33, "1.25 eV": 30, "1.5 eV": 26, "2 eV": 19, "3 eV": 9.2, "5 eV": 9.8}, "plasmonic_quality_−ε1/ε2_at_633_nm": 0.11, "colour_CIELAB": {"L*": 77, "a*": -2, "b*": 11, "C*": 11}, "sunlight_absorbed_by_an_opaque_piece_percent": 45, "daylight_through_a_10_nm_film_percent": 27, "width_of_hyperbolic_range_eV": 0.0, "absorption_of_a_small_sphere_in_water_um2_per_um3": {"400 to 700 nm": 18, "700 to 1350 nm": 5.2}, "mean_interband_ε2_from_800_to_2500_nm": 34}, "ground_state": {"method": "r²SCAN", "program": "dft", "energy_above_hull_meV_per_atom": 0, "magnetic_order": "none"}, "notes_on_the_results": {"notes": ["The free electrons' plasma energy is 3.29 eV (3.6 across c and 2.5 along c). The plasmon is given for light polarised across c, where the crystal conducts best. That polarisation's ε₁ first rises through zero at 1.98 eV, but with an ε₂ of 14 that is too damped to count as a plasmon. The lowest zero that is sharp, or has little loss, is the plasmon at 19.14 eV.", "Up to 8 eV, the mean ε₂ of the transitions between bands has a local peak of 11 at 3.4 eV. For light polarised across c, the ε₂ of the transitions between bands is already over 1 at 0.3 eV, the lowest energy that is looked at, so no onset is given. A clear window, in which it stays under 1 just above the plasmon, is looked for only where the plasmon lies under 5 eV.", "At 633 nm, by axis, ε is −0.15 + 14i across c and −6.2 + 33i along c. Depending on the polarisation, it reflects 48% across c and 65% along c, a contrast of 17 points.", "The absorption of a small sphere of it in water has no strong, clear peak between 0.5 and 5 eV, but rises to 48 μm² per μm³ by 5 eV. The sphere's plasmon needs ε₁ near −3.5 and a small ε₂.", "From 0.34 eV to 1.81 eV, ε₁ is negative for one polarisation and positive for another, and that is the widest of several such stretches. But to count as hyperbolic it has to be larger in size than ε₂ in both, and no such range is 0.05 eV wide. Within that stretch it comes nearest at 1.56 eV, where ε is −7.1 + 20i across c and 14 + 35i along c."]}, "run_times": {"this_property": ["r²SCAN single point with independent-particle optics (8 atoms, 576 k-points, 115 bands, k·p interpolation between the k-points): 90 s on 4 vCPUs (AMD EPYC)."]}}